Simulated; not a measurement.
{"formula": "Ba2BN2H", "space_group": "Pnma", "property": "electric field gradients and quadrupole couplings", "method": {"name": "r²SCAN", "program": "dft", "known_error": "In our tests on 74 crystals, 83 quadrupole couplings of various elements lay typically 10% from the measured ones, and within 25% four times in five, though small ones can be far off."}, "notes": ["The gradients are for atoms at rest. Vzz is the tensor's principal value of largest size. A coupling is the size of eQVzz/h, for the isotope's tabulated quadrupole moment Q (Stone, IAEA, INDC(NDS)-0833, 2021). A site's number counts its element's sites in the structure's order.", "Our tests had no ²H, and no ¹⁴N in a molecule. Where water or a CH₃, NH₃ or NH₄ group turns, a measured coupling is an average, and can be far smaller.", "The remaining notes are on the crystal's structure and ground state.", "The gap in r²SCAN is typically 20 to 30% too narrow, by our tests."], "caution": "Some of these results are doubtful; see the notes after them.", "values": {"sites": {"Ba1": {"Vzz_1e21_V_per_m2": -3.45, "asymmetry": 0.71, "isotope": "137Ba", "quadrupole_coupling_size_MHz": 19.7, "highest_NQR_line_MHz": 10.7}, "Ba2": {"Vzz_1e21_V_per_m2": 7.36, "asymmetry": 0.5, "isotope": "137Ba", "quadrupole_coupling_size_MHz": 42.0, "highest_NQR_line_MHz": 21.9}, "B": {"Vzz_1e21_V_per_m2": -3.41, "asymmetry": 0.01, "Vzz_axis": "towards a neighbouring N", "isotope": "11B", "quadrupole_coupling_size_MHz": 3.35, "highest_NQR_line_MHz": 1.67}, "N1": {"Vzz_1e21_V_per_m2": -1.16, "asymmetry": 0.46, "isotope": "14N", "quadrupole_coupling_size_MHz": 0.573, "highest_NQR_line_MHz": 0.496}, "N2": {"Vzz_1e21_V_per_m2": -2.06, "asymmetry": 0.1, "isotope": "14N", "quadrupole_coupling_size_MHz": 1.02, "highest_NQR_line_MHz": 0.788}, "H": {"Vzz_1e21_V_per_m2": 0.065, "asymmetry": 0.87, "isotope": "2H", "quadrupole_coupling_size_MHz": 0.0045, "highest_NQR_line_MHz": 0.0044}}}, "structure": {"cell": {"a": 10.664, "b": 4.197, "c": 10.515}, "sites": [["Ba", "4c", 0.0308, 0.25, 0.1647], ["Ba", "4c", 0.1798, 0.25, 0.5104], ["B", "4c", 0.2198, 0.25, 0.8273], ["N", "4c", 0.1394, 0.25, 0.9263], ["N", "4c", 0.3094, 0.25, 0.7385], ["H", "4c", 0.4494, 0.25, 0.0934]], "relaxed_in": "r²SCAN", "starting_structure": "a guess, made by putting other elements into another crystal's structure, and relaxing or resizing it with learned potentials"}, "ground_state": {"method": "r²SCAN", "program": "dft", "energy_above_hull_meV_per_atom": 0, "magnetic_order": "none"}, "notes_on_the_results": {"notes": ["Among the atoms of B, Vzz lies along 2 different directions.", "By Löwdin's projections, B's p orbital along the axis of Vzz holds 0.81 electrons, and the two across it 0.70 each on average. These counts move charge from anions to cations, so they compare only between sites with like neighbours, and to about 0.03 electron. In our tests an imbalance of under 0.2 electron followed the gradient poorly.", "Where the asymmetry is near 1, Vzz's sign and axis say little."]}, "run_times": {"this_property": ["r²SCAN single point with electric field gradients (24 atoms, 84 k-points): 9 s on 16 vCPUs (Intel Xeon).", "r²SCAN single point (24 atoms, 84 k-points): 7 s on 16 vCPUs (AMD EPYC).", "Together these used 4.3 vCPU-minutes."]}}